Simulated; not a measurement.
{"formula": "Hf6MoIr5", "space_group": "Cmmm", "property": "relaxed structure and formation energy", "method": {"name": "r²SCAN", "program": "dft", "known_error": "On alloys and other crystals with few anions or none in our tests, it missed measured formation enthalpies by 0.05 eV per atom and volumes by 1.5% on average. Its competing phases and elements may have used any of our builds. Put on one zero, their energies agreed within 0.13 meV per atom in nine of ten, but about one magnetic run in fifty ended in another state."}, "notes": ["A learned potential took the relaxation's first steps, and DFT finished it. No distortion of lower symmetry was looked for, except any that an order of spins or orbitals brings, so the crystal may be unstable against one.", "The values with spin–orbit coupling rest on a further run, with no atom moved. All the others leave it out.", "The hull is built from a list of measured and predicted phases of these elements, in the same method. Most of those were relaxed by a learned potential and then loosely by DFT, which in a few left the potential's cell as it was.", "In our tests the cohesive energies of 22 transition metals missed by 0.4 eV per atom on average, and a compound carries its elements' errors in proportion.", "The states at the Fermi level are averaged over about 0.1 eV.", "A label such as Hf1 counts that element's sites, in the structure's order.", "The formation energy is relative to hcp Hf, bcc Mo and fcc Ir.", "Our list of phases has no other structure of this formula, so none was compared."], "values": {"formation_energy_eV_per_atom": -0.899, "energy_above_hull_meV_per_atom": 35, "cohesive_energy_eV_per_atom": 7.52, "band_gap_eV": 0.0, "states_at_fermi_level_per_eV_per_atom": 0.51, "unenhanced_sommerfeld_coefficient_mJ_per_K2_per_mol_of_atoms": 1.19, "density_g_per_cm3": 16.91, "volume_Å3_per_atom": 17.41, "magnetic_order": "none", "formation_energy_with_spin_orbit_eV_per_atom": -0.903, "band_gap_with_spin_orbit_eV": 0.0, "states_at_fermi_level_with_spin_orbit_per_eV_per_atom": 0.52, "dimensions_of_bonding": 3, "is_polar": false, "nearest_neighbours_Å": {"Hf–Ir": 2.82, "Hf–Mo": 2.83}, "neighbours": {"Hf1": "2 Mo at 2.83 Å, 6 Ir (2 at 2.83 and 4 at 2.84 Å) and 6 Hf (4 at 3.23, 1 at 3.33 and 1 at 3.34 Å)", "Hf2": "7 Ir (2 at 2.82 and 5 at 2.83 Å), 1 Mo at 2.83 Å and 6 Hf (4 at 3.23, 1 at 3.32 and 1 at 3.34 Å)", "Mo": "8 Hf at 2.83 Å and 6 Ir (4 at 3.25 and 2 at 3.33 Å)", "Ir1": "8 Hf at 2.83 Å and 4 Ir at 3.24 Å", "Ir2": "8 Hf (2 at 2.82, 4 at 2.83 and 2 at 2.84 Å), 4 Ir (2 at 3.21 and 2 at 3.33 Å) and 2 Mo at 3.25 Å", "Ir3": "8 Hf (2 at 2.82, 4 at 2.83 and 2 at 2.84 Å) and 6 Ir (2 at 3.22, 2 at 3.24 and 2 at 3.33 Å)"}, "lowest_mixture_of_other_formulas": [{"formula": "HfIr", "space_group": "Cmcm", "share_of_atoms": 0.5, "formation_energy_eV_per_atom": -1.053, "structure_is_by_analogy": true}, {"formula": "Hf3MoIr2", "space_group": "P-3m1", "share_of_atoms": 0.5, "formation_energy_eV_per_atom": -0.814, "structure_is_by_analogy": true}], "energy_above_that_mixture_meV_per_atom": 35}, "structure": {"cell": {"a": 4.57, "b": 13.717, "c": 6.666}, "sites": [["Hf", "4k", 0, 0, 0.2495], ["Hf", "8n", 0, 0.3334, 0.2506], ["Mo", "2b", 0.5, 0, 0], ["Ir", "2c", 0.5, 0, 0.5], ["Ir", "4i", 0, 0.1681, 0], ["Ir", "4j", 0, 0.1676, 0.5]], "relaxed_in": "r²SCAN", "before_relaxation": {"source": "a calculated one from the Alexandria database", "space_group": "Cmmm", "cell": {"a": 4.616, "b": 13.85, "c": 6.609}, "sites": [["Hf", "4k", 0, 0, 0.2509], ["Hf", "8n", 0, 0.3339, 0.2517], ["Mo", "2b", 0.5, 0, 0], ["Ir", "2c", 0.5, 0, 0.5], ["Ir", "4i", 0, 0.1677, 0], ["Ir", "4j", 0, 0.1678, 0.5]]}}, "notes_on_the_results": {"notes": ["No lower state came from starting with parallel or opposed spins."]}, "run_times": {"relaxation_and_ground_state": ["The learned potential PET-MAD, first guess at the structure, which DFT may not use (12 atoms): 10 s on 4 vCPUs (AMD EPYC).", "r²SCAN single point, 7 runs (12 atoms): from 17 s (160 k-points, light settings) to 1.8 min (160 k-points, spin-polarised, light settings) on 4 vCPUs (Intel Xeon), summing to 6.7 min.", "r²SCAN single point, 4 runs: from 9 s (12 atoms, 432 k-points) to 86 s (24 atoms, 80 k-points, spin-polarised, light settings) on 16 vCPUs, summing to 2.1 min.", "r²SCAN relaxation, 2 runs (12 atoms): 11 s (192 k-points, 6 steps) and 35 s (432 k-points, 4 steps) on 16 vCPUs.", "r²SCAN single point with band energies (12 atoms, 192 k-points, bands at 188 k-points): 32 s on 16 vCPUs (Intel Xeon).", "r²SCAN single point with density of states (12 atoms, 135 k-points, 1,080-point k-mesh for the density of states): 19 s on 16 vCPUs (Intel Xeon).", "r²SCAN+SOC single point with density of states (12 atoms, 135 k-points, 1,080-point k-mesh for the density of states): 51 s on 16 vCPUs (AMD EPYC).", "Together these used 1.7 vCPU-hours."]}}